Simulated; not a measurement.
{"formula": "SrPdPtSi2", "space_group": "I-4m2", "property": "core-level binding energy in X-ray photoemission", "of": {"line": "Pd 3d5/2"}, "method": {"name": "HSE06 without the valence electrons' spin–orbit coupling, with a core electron lifted to the Fermi level on one atom in a supercell of 40 atoms, and the valence electrons relaxed (ΔSCF)", "program": "dft", "known_error": "In our tests without moments, this calculation in HSE06 put 15 measured lines of elements past Ti too low by 0.4 to 2.8 eV, so only differences between one element's crystals should be set against measurements."}, "notes": ["The energies are the calculation's own, with no measured line to set their scale. In the supercell, the DFT code's search for a lower state of the electrons was off. Satellites, vibrations and surfaces are left out."], "values": {"binding_energy_from_the_fermi_level_eV": 334.57, "counted_from": "the Fermi level"}, "structure": {"cell": {"a": 4.296, "c": 10.033}, "sites": [["Sr", "2a", 0, 0, 0], ["Pd", "2c", 0, 0.5, 0.25], ["Pt", "2d", 0, 0.5, 0.75], ["Si", "4e", 0, 0, 0.3713]], "relaxed_in": "r²SCAN", "starting_structure": "a calculated one from the Alexandria database"}, "ground_state": {"method": "r²SCAN", "program": "dft", "energy_above_hull_meV_per_atom": 29, "magnetic_order": "none"}, "notes_on_the_results": {"notes": ["The same calculation in plain r²SCAN gives 336.93 eV. Part of that difference is the core's own, and alike in all of the element's crystals."]}, "run_times": {"this_property": ["HSE06 single point (5 atoms, 256 k-points): 28 s on 16 vCPUs (Intel Xeon).", "HSE06 ΔSCF core-level binding energy from a ground state and a spin-polarised core-hole run (40 atoms, 32 k-points): 22 min on 32 vCPUs (Intel Xeon).", "r²SCAN single point (5 atoms, 256 k-points): 9 s on 4 vCPUs (Intel Xeon).", "r²SCAN ΔSCF core-level binding energy from a ground state and a spin-polarised core-hole run (40 atoms, 32 k-points): 55 s on 16 vCPUs (AMD EPYC).", "Together these used 12 vCPU-hours."]}}